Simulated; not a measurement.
{"title": "Selective deposition: a molecule's loss from a full layer of AcOH [acetic acid] on amorphous TiO₂ with 4.1 OH per nm², by H₂ [hydrogen]", "notation": "A star marks what is bound to the surface. Where an atom or a bond is called the face's, it may be the layer's.", "scope": "Only a few sorts of loss were searched, and “the by-product” is whatever leaves the layer. No other isomer of what leaves was searched.", "series": [{"series": "Selective deposition: a molecule's loss from a layer of AcOH [acetic acid] on each surface, by H₂ [hydrogen]", "what_changes": "the surface"}, {"series": "Selective deposition: a molecule's loss from a layer of each inhibitor on amorphous TiO₂ with 4.1 OH per nm², by H₂ [hydrogen]", "what_changes": "the inhibitor"}, {"series": "Selective deposition: a molecule's loss from a layer of AcOH [acetic acid] on amorphous TiO₂ with 4.1 OH per nm², by each co-reactant", "what_changes": "the co-reactant"}], "method": {"slab": "The slab is a free film of fixed area, which a learned potential quenched from the melt and r²SCAN+rVV10 relaxed. Its lower part is held, and its back is bare. r²SCAN+rVV10 chose the places of three split water molecules on top, and found none of the potential's annealed forms lower. It carries a layer of C₂H₃O₂ from AcOH, held by O–Ti bonds, in place of some of the face's OH (AcOH + OH* → C₂H₃O₂* + H₂O), with 6 in the cell, or 4.1 per nm². Learned potentials proposed that packing, and it's full by our own criterion. For each sort of loss up to three molecules were tried, from the half that the potential finds better held (or the nearest pairs, for a disulfide), and the easiest is given. A weaker one may go sooner, and the last ones later. For this record DFT relaxed all but the 47 held atoms of the slab's 147 (Ti₃₆C₁₂H₁₈O₈₁), in a periodic cell of 13.00 by 13.00 Å at 120° (1.46 nm²) that is 30 Å high.", "dft": "Plane-wave PAW DFT, with a cutoff of 540 eV (around which the plane waves fade out), the Γ point alone, Gaussian smearing of 0.01 eV and a dipole correction. Each gas is one molecule in a box, at the same cutoff. Structures were converged on r²SCAN+rVV10's own forces, to 0.03 eV/Å unless a doubt says otherwise, by our optimiser, in which a learned potential only chooses the next point. Each energy is then a single point with a search for lower electronic states, magnetic ones included. The values in HSE06-D3(BJ), optB88-vdW, rev-vdW-DF2 and ωB97M-V are such single points on r²SCAN+rVV10's structures, and not those methods' own minima or saddles.", "search_for_poses": "The bound state is the lowest unreacted one that the searches for reactions met, so only places near the reacting sites were tried.", "search_for_reactions": "The sorts of reaction were chosen by rule, from the molecule's groups and the face's sites. Each was searched with the potential PET-MAD (PET-MAD-S 1.6, learned from r²SCAN without spin), with D3(BJ) added, from many docked starts at a few sites of each kind, by climbing from half-made bonds and by driving them. DFT followed the likeliest paths of the likeliest sorts, going by their tops and by how firmly their products are held. A product is its own path's, and a lower one may lie at another site. A saddle has a negative curvature in DFT, and was followed down on both sides. No barrier was searched for between the gas, the bound state and a path's own start. A lower path, or another reaction altogether, may exist.", "warnings": "The optimiser's points go through the program's interface for dynamics, which can warn of a trajectory's energy whenever the search jumps to an unrelated structure. A real change of electronic state at a given structure shows against its single point, and is then listed as a doubt.", "states": "All of these are r²SCAN+rVV10's, unless a key names another method. An atom's number is its place in the cell, and a bonded neighbour is any atom within about 1.3 times the sum of the covalent radii, which at a saddle can be a mere contact. Energies count from the surface before the step, with any arriving gas far away. An imaginary wavenumber is from DFT's curvature along a direction that the optimiser's model gave, so its size is a lower limit. A slab's gap and edges are those of the whole thin slab at its k-points, surface states and underside included, so they aren't the material's own. Where a molecule has no bound empty level, its LUMO is a state of its box. The dipole is the whole cell's, and is positive where its positive end is on top. Lists of vibrations hold the other atoms still, and so can give a smaller imaginary one. Positions are those of the molecule and the atoms that hold it, with the vacuum along +z."}, "known_errors": ["This method's transition states missed our check against measurements: r²SCAN+rVV10 put 18 of 19, mostly of small molecules on silicon and metals, lower against the gas than experiments do, and was off by 0.38 eV on average (76% of their mean size, or 3.7 decades in a rate at 250 °C), and rev-vdW-DF2 by 0.30 eV (59%). A second check judged r²SCAN+rVV10's mean errors by pass marks that we fixed beforehand. Its measurements are mostly of small molecules, and its desorptions mostly of weakly bound ones, near 200 K. The 55 free-energy barriers to desorption from metals were 22% off, mostly too high, which passes, but is no better than guessing one value for all (rev-vdW-DF2 was 30% off, mostly too low, and misses). Without Au and Ag r²SCAN+rVV10's error is 32%, which would miss. The 31 on bare oxides and graphite were 18% off, which passes (rev-vdW-DF2 was 29% off, and misses). The 20 prefactors of desorption were 1.5 decades off, mostly too high, which only just passes, but is no better than guessing one value for all. The 16 free-energy barriers to a first reaction on metals were 26% off, mostly too low, which misses (rev-vdW-DF2 was 26% off, mostly too low, and misses). The 14 free-energy barriers to a layer's decomposition on metals were 51% off, mostly too high, which misses, and is no better than guessing one value for all (rev-vdW-DF2 was 50% off, and misses). The worst was four times too high, in a perfect layer that left its fragments no free site, and 3 more layers gave no value. The 10 chances that a precursor reacts at a collision were 4.2 decades off, too high in 8, which misses, and is no better than guessing one value for all (rev-vdW-DF2 was 4.0 decades off, too high in 8, and misses). About half of those references are our estimates from the dose that saturates a face, whereas the calculation is for its best site. The 12 chances that H₂ or CH₄ reacts at a collision with a metal were 1.6 decades off, too high in 12, which passes (rev-vdW-DF2 was 1.0 decades off, too high in 10, and passes). The 43 full layers' densities were 27% off, which misses. On metals the outcome was right for 42 of 43 molecules that react on heating, and 18 of 27 that leave whole, which misses. Another 5 of its slowest cases hadn't ended. No rate was checked for a precursor of Mo, Ru or Hf, on a native oxide, or for any precursor on a layer.", "Outside the rates, energies are electronic ones, extrapolated to no smearing, with no zero-point, thermal or entropy terms and no spin–orbit coupling. They hold for this slab and coverage, and the slab's size wasn't varied for this case.", "The layer is one small, perfect patch, and its neighbours' rearranging adds noise to every energy. A molecule beside a gap, a step or an earlier loss may go much sooner. One that has made further bonds to the face or to its neighbours, which this layer leaves out, may go much later.", "These are calculated steps on ideal slabs, and no forecast of whether or where a film grows, even where the methods agree. A rule that we built on such steps called 22 of 50 published cases of selective deposition rightly (44%), where always saying “no selectivity” gets 25."], "doubts": ["Some of these results are doubtful; see the notes after them."], "binding": {"value": {"quantity": "adsorption energy, which is negative where it binds. With its sign turned it's the barrier to desorption, if none lies in the way of adsorption", "eV": {"r²SCAN+rVV10": -0.08, "HSE06-D3(BJ)": -0.09, "optB88-vdW": -0.11, "rev-vdW-DF2": -0.08, "ωB97M-V": -0.09}, "agreement": "The slab's 5 methods with dispersion agree on the sign, and span 0.03 eV, about a value near zero."}, "held_by": "no bond or hydrogen bond, going by distances", "shortest_distances_Å": {"its H to the face's O": 2.71}, "states": {"the surface alone": {"bonded_neighbours_Å": {"O50": "Ti22 1.80, Ti49 1.81", "O123": "C121 1.24, Ti22 2.18"}, "bader_charges_e": {"O50": -1.06, "O123": -1.24}, "gap_eV": {"r²SCAN+rVV10": 2.88, "HSE06-D3(BJ)": 4.14}, "band_edges_from_the_vacuum_eV": {"r²SCAN+rVV10": {"highest_filled": -6.68, "lowest_empty": -3.8}, "HSE06-D3(BJ)": {"highest_filled": -7.51, "lowest_empty": -3.37}}, "dipole_e_Å": 1.1}, "the free molecule": {"bonded_neighbours_Å": {"H148": "H149 0.74", "H149": "H148 0.74"}, "bader_charges_e": {"H148": 0.0, "H149": 0.0}, "homo_lumo_gap_eV": {"r²SCAN+rVV10": 10.91, "HSE06-D3(BJ)": 11.49}}, "the bound molecule": {"bonded_neighbours_Å": {"O50": "Ti22 1.80, Ti49 1.82", "O123": "C121 1.24, Ti22 2.16", "H148": "H149 0.74", "H149": "H148 0.74"}, "bader_charges_e": {"O50": -1.07, "O123": -1.25, "H148": -0.03, "H149": 0.03, "sum over the atoms from the gas": 0.0}, "gap_eV": {"r²SCAN+rVV10": 2.85, "HSE06-D3(BJ)": 4.14}, "dipole_e_Å": 1.08}}, "vibrations": {"method": "r²SCAN+rVV10, harmonic, with imaginary wavenumbers written as negative", "moving_atoms": "H2", "zero_point_energy_less_the_reactants_eV": 0.06, "wavenumbers_per_cm": [4380, 289, 221, 173, 167, 98]}, "positions_Å": "Ti22 11.56 2.84 14.12; Ti49 8.91 2.27 16.12; O50 10.55 2.86 15.61; C121 13.32 0.94 16.00; O123 12.99 2.04 15.53; H148 12.23 3.12 18.58; H149 12.01 3.16 17.87"}, "reactions": [{"sort": "the group's replacement by the co-reactant", "equation": "C₂H₃O₂* + H₂ → AcOH + H*", "reacting_bonds": {"where_the_path's_search_began": "at a Ti atom bonded to seven O, for the second molecule that was tried", "bonds_to_form": ["H149–O109", "H148–Ti28"], "bonds_to_break": ["H148–H149"], "bonds_free_to_break_or_stay": ["O108–Ti98", "O109–Ti28", "O109–Ti66"]}, "outcome": "One saddle was found on the path.", "doubts": ["Some of these results are doubtful; see the notes after them."], "values": [{"quantity": "barrier, from the bound molecule to the highest saddle", "eV": {"r²SCAN+rVV10": 1.75, "HSE06-D3(BJ)": 1.64, "optB88-vdW": 1.74, "rev-vdW-DF2": 1.67, "ωB97M-V": 1.95}, "agreement": "The slab's 5 methods with dispersion span 0.31 eV, or 18% of r²SCAN+rVV10's value."}, {"quantity": "energy of the highest saddle, from the reactants apart", "eV": {"r²SCAN+rVV10": 1.67, "HSE06-D3(BJ)": 1.55, "optB88-vdW": 1.63, "rev-vdW-DF2": 1.59, "ωB97M-V": 1.86}, "agreement": "The slab's 5 methods with dispersion agree on the sign, and span 0.31 eV, or 19% of r²SCAN+rVV10's value."}, {"quantity": "reaction energy with all the products on the surface, from the reactants apart", "eV": {"r²SCAN+rVV10": 1.14, "HSE06-D3(BJ)": 0.91, "optB88-vdW": 1.17, "rev-vdW-DF2": 1.11, "ωB97M-V": 1.09}, "agreement": "The slab's 5 methods with dispersion agree on the sign, and span 0.26 eV, or 23% of r²SCAN+rVV10's value."}, {"quantity": "reaction energy with the by-product in the gas, from the reactants apart", "eV": {"r²SCAN+rVV10": 2.29, "HSE06-D3(BJ)": 2.08, "optB88-vdW": 2.38, "rev-vdW-DF2": 2.18, "ωB97M-V": 2.12}, "agreement": "The slab's 5 methods with dispersion agree on the sign, and span 0.30 eV, or 13% of r²SCAN+rVV10's value."}, {"quantity": "desorption energy of the by-product, which includes the surface's relaxation afterwards, with no barrier searched for", "eV": {"r²SCAN+rVV10": 1.15, "HSE06-D3(BJ)": 1.18, "optB88-vdW": 1.21, "rev-vdW-DF2": 1.07, "ωB97M-V": 1.03}, "agreement": "The slab's 5 methods with dispersion agree on the sign, and span 0.18 eV, or 16% of r²SCAN+rVV10's value."}], "states": [{"state": "the path's start", "is": "a minimum", "energy_eV": 1.12, "lengths_Å": {"H149–O109": 3.37, "H148–Ti28": 5.14, "H148–H149": 0.75, "O108–Ti98": 1.95, "O109–Ti28": 4.38, "O109–Ti66": 4.58}}, {"state": "the saddle", "is": "a saddle", "energy_eV": 1.67, "lengths_Å": {"H149–O109": 1.28, "H148–Ti28": 2.94, "H148–H149": 0.94, "O108–Ti98": 2.08, "O109–Ti28": 4.52, "O109–Ti66": 4.15}, "angles_deg": {"H148–H149–O109": 176, "Ti28–O109–H149": 35, "Ti66–O109–H149": 6, "H149–H148–Ti28": 123, "O109–Ti28–H148": 25}, "imaginary_wavenumber_per_cm": 337, "bonded_neighbours_Å": {"Ti28": "O38 1.80, O14 1.84, O73 1.95, O143 2.05, O87 2.12, O85 2.33", "Ti66": "O24 1.82, O116 1.83, O38 1.96, O90 1.99, O73 2.09, H148 1.96", "Ti98": "O11 1.79, O70 1.80, O87 1.98, O144 2.07, O108 2.08, O143 2.22, C142 2.50", "O108": "C107 1.26, Ti98 2.08", "O109": "C107 1.27", "H148": "H149 0.94, Ti66 1.96", "H149": "H148 0.94"}, "bader_charges_e": {"Ti28": 2.3, "Ti66": 2.29, "Ti98": 2.32, "O108": -1.3, "O109": -1.18, "H148": -0.45, "H149": 0.42}, "gap_eV": {"r²SCAN+rVV10": 2.36, "HSE06-D3(BJ)": 3.44}, "dipole_e_Å": 0.91}, {"state": "the path's end", "is": "a minimum", "energy_eV": 1.14, "lengths_Å": {"H149–O109": 1.0, "H148–Ti28": 1.76, "H148–H149": 2.98, "O108–Ti98": 2.25, "O109–Ti28": 5.17, "O109–Ti66": 5.21}, "bonded_neighbours_Å": {"Ti28": "H148 1.76, O38 1.91, O73 1.93, O14 1.98, O143 2.08, O87 2.09, O85 2.35", "Ti66": "O24 1.79, O38 1.92, O116 1.92, O73 1.98, O90 2.03", "Ti98": "O11 1.76, O70 1.80, O87 1.96, O144 2.07, O143 2.21, O108 2.25, C142 2.50", "O108": "C107 1.24, Ti98 2.25", "O109": "H149 1.00, C107 1.31", "H148": "Ti28 1.76", "H149": "O109 1.00"}, "bader_charges_e": {"Ti28": 2.22, "Ti66": 2.29, "Ti98": 2.3, "O108": -1.28, "O109": -1.22, "H148": -0.4, "H149": 0.67}, "gap_eV": {"r²SCAN+rVV10": 2.52, "HSE06-D3(BJ)": 3.64}, "dipole_e_Å": 1.49}, {"state": "the surface after the step", "is": "a minimum", "lengths_Å": {"H148–Ti28": 1.71}, "bonded_neighbours_Å": {"Ti28": "H148 1.71, O38 1.86, O73 1.91, O14 2.02, O87 2.17, O143 2.20, O85 2.36", "Ti66": "O24 1.78, O38 1.90, O90 2.02, O116 2.02, O73 2.03, O115 2.19, C114 2.46", "Ti98": "O11 1.74, O70 1.79, O87 1.90, O144 2.04, O143 2.22, C142 2.48", "H148": "Ti28 1.71"}, "bader_charges_e": {"Ti28": 2.19, "Ti66": 2.32, "Ti98": 2.26, "H148": -0.39}, "gap_eV": {"r²SCAN+rVV10": 2.68, "HSE06-D3(BJ)": 3.81}, "band_edges_from_the_vacuum_eV": {"r²SCAN+rVV10": {"highest_filled": -6.07, "lowest_empty": -3.4}, "HSE06-D3(BJ)": {"highest_filled": -6.72, "lowest_empty": -2.91}}, "dipole_e_Å": 1.3, "other_bonds_since_the_reactants": "Ti66–C114 and Ti66–O115 formed"}, {"state": "the leaving gas", "is": "a molecule of C₂H₄O₂", "lengths_Å": {"H149–O109": 0.97}, "bonded_neighbours_Å": {"O108": "C107 1.20", "O109": "H149 0.97, C107 1.36", "H149": "O109 0.97"}, "bader_charges_e": {"O108": -1.23, "O109": -1.15, "H149": 0.59}, "homo_lumo_gap_eV": {"r²SCAN+rVV10": 6.05, "HSE06-D3(BJ)": 7.23}}], "vibrations_at_its_top": {"method": "r²SCAN+rVV10, harmonic, with imaginary wavenumbers written as negative", "moving_atoms": "C2H5O2Ti", "zero_point_energy_less_the_reactants_eV": 0.07, "wavenumbers_per_cm": [3154, 3122, 3048, 2073, 1577, 1486, 1450, 1433, 1367, 1343, 1228, 1047, 1031, 958, 702, 638, 603, 583, 497, 448, 411, 316, 228, 178, 159, 145, 96, 64, -27, -284]}, "positions_Å": {"the saddle": "O11 -0.91 9.04 14.10; O14 3.06 10.13 13.97; O24 6.81 8.11 15.70; Ti28 2.94 8.45 14.72; O38 4.15 8.85 15.99; Ti66 5.28 7.27 16.20; O70 -1.70 6.80 15.51; O73 4.20 6.99 14.43; O85 3.16 8.18 12.42; O87 1.24 7.36 14.09; O90 5.77 5.43 15.61; Ti98 -0.26 7.86 15.28; C106 -0.32 4.83 17.63; C107 0.92 5.55 17.22; O108 0.85 6.61 16.53; O109 2.04 5.07 17.57; H110 -0.63 4.16 16.82; H111 -1.14 5.53 17.80; H112 -0.13 4.22 18.51; O116 5.54 7.16 18.01; C142 0.80 9.29 17.04; O143 1.43 9.14 15.93; O144 -0.42 8.97 17.02; H148 3.59 6.42 16.73; H149 2.96 5.82 17.08", "the surface after the step": "O11 -1.08 9.05 14.00; O14 3.03 10.13 13.95; O24 6.86 8.08 15.69; Ti28 2.89 8.30 14.80; O38 4.22 8.85 15.97; Ti66 5.32 7.32 16.14; O70 -1.55 6.77 15.48; O73 4.15 6.89 14.54; O85 3.15 8.13 12.46; O87 1.11 7.31 14.05; O90 5.84 5.44 15.60; Ti98 -0.29 7.99 15.13; C114 4.83 6.59 18.44; O115 4.02 6.26 17.55; O116 5.82 7.35 18.10; C142 0.77 9.31 16.94; O143 1.27 9.43 15.76; O144 -0.36 8.76 17.02; H148 2.22 7.40 16.09"}, "notes_on_the_results": {"doubts": ["The path's start lies 1.19 eV above the adsorbed complex. No path up to it was converged, so a higher saddle may lie there."]}}], "rates": {"about": "Rates are by transition-state theory, from each named method's energies on r²SCAN+rVV10's structures, with a value for each temperature. The spread is the range of the methods' logarithms. rev-vdW-DF2 and optB88-vdW are close kin, so their agreement shows little. Gases are ideal, with their translation, rigid rotation, symmetry number and spin. Calculated vibrations are r²SCAN+rVV10's harmonic ones, of the whole molecule and of the surface's light atoms that it engages. A small imaginary one counts as real, and any under 50 cm⁻¹ is raised to that. Every site is taken to cover 0.2 nm², to match the calculated one, to ignore its neighbours and to trap each molecule that strikes it while it's empty. Desorption follows from that by detailed balance. “At once” marks a constant over kT/h, about 10¹³ s⁻¹, where this theory fails and no spread is given. A reaction's rate is how fast an unreacted site is converted for good, if that were its only reaction. A layer's group that leaves as a molecule counts as lost only once it's in the gas. The rate includes the wait for a molecule, so it can't exceed the collisions, and methods that all reach that limit may still differ on the barrier. Tunnelling, other conformers and a weakly bound molecule's free gliding are left out, so the spread isn't the whole error. These are single steps on an ideal face, and not rates of growth.", "celsius": [150, 250, 350, 450], "gas_pressure_Pa": 10, "log10_collisions_with_a_site_per_second": [5.3, 5.2, 5.2, 5.1], "the_whole_molecule": {"vibrations": "calculated", "entropy_of_adsorption_J_per_mol_K_at_250_C_and_1_bar": -75, "desorption": {"log10_rate_constant_per_second": {"r²SCAN+rVV10": ["at once", "at once", 13.0, 13.0], "rev-vdW-DF2": ["at once", "at once", 13.0, 13.0], "optB88-vdW": [12.7, 12.8, 12.8, 12.8], "HSE06-D3(BJ)": [12.9, 12.9, 12.9, 12.9], "ωB97M-V": [12.9, 12.9, 12.9, 12.9], "spread": [null, null, 0.2, 0.2]}}, "log10_share_of_sites_taken_if_it_did_not_react": {"r²SCAN+rVV10": [-7.8, -7.8, -7.8, -7.8], "rev-vdW-DF2": [-7.8, -7.8, -7.8, -7.8], "optB88-vdW": [-7.5, -7.6, -7.6, -7.6], "HSE06-D3(BJ)": [-7.6, -7.7, -7.7, -7.7], "ωB97M-V": [-7.7, -7.7, -7.8, -7.8], "spread": [0.3, 0.2, 0.2, 0.2]}}, "reactions": [{"equation": "C₂H₃O₂* + H₂ → AcOH + H*", "vibrations": "calculated", "over_its_transition_state_from_the_bound_molecule": {"log10_prefactor_per_second_at_250_C": 11.4, "arrhenius_activation_energy_eV_at_250_C": {"r²SCAN+rVV10": 1.7, "rev-vdW-DF2": 1.62, "optB88-vdW": 1.69, "HSE06-D3(BJ)": 1.6, "ωB97M-V": 1.9}, "log10_rate_constant_per_second": {"r²SCAN+rVV10": [-8.8, -4.9, -2.3, -0.4], "rev-vdW-DF2": [-7.9, -4.2, -1.7, 0.1], "optB88-vdW": [-8.7, -4.8, -2.2, -0.3], "HSE06-D3(BJ)": [-7.6, -3.9, -1.5, 0.3], "ωB97M-V": [-11.2, -6.8, -3.9, -1.8], "spread": [3.6, 2.9, 2.4, 2.1]}}, "log10_reverse_rate_constant_per_second": {"r²SCAN+rVV10": [9.1, 10.1, 10.7, 11.2], "rev-vdW-DF2": [9.7, 10.5, 11.1, 11.5], "optB88-vdW": [10.0, 10.7, 11.3, 11.7], "HSE06-D3(BJ)": [7.7, 8.9, 9.8, 10.4], "ωB97M-V": [6.2, 7.7, 8.7, 9.5], "spread": [3.8, 3.0, 2.6, 2.2]}, "desorption_of_its_by_product": {"log10_prefactor_per_second_at_250_C": 18.2, "arrhenius_activation_energy_eV_at_250_C": {"r²SCAN+rVV10": 1.06, "rev-vdW-DF2": 0.97, "optB88-vdW": 1.12, "HSE06-D3(BJ)": 1.09, "ωB97M-V": 0.94}, "log10_rate_constant_per_second": {"r²SCAN+rVV10": [5.6, 8.0, 9.6, 10.8], "rev-vdW-DF2": [6.6, 8.8, 10.3, 11.4], "optB88-vdW": [4.9, 7.4, 9.1, 10.4], "HSE06-D3(BJ)": [5.3, 7.8, 9.4, 10.6], "ωB97M-V": [7.0, 9.2, 10.6, 11.6], "spread": [2.1, 1.8, 1.5, 1.2]}}, "log10_chance_that_a_colliding_molecule_reacts_before_it_leaves": {"r²SCAN+rVV10": [-25.4, -20.0, -16.4, -13.9], "rev-vdW-DF2": [-24.0, -18.9, -15.5, -13.2], "optB88-vdW": [-26.5, -20.9, -17.1, -14.4], "HSE06-D3(BJ)": [-22.9, -18.0, -14.9, -12.8], "ωB97M-V": [-24.2, -19.8, -16.8, -14.7], "spread": [3.6, 2.9, 2.2, 1.9]}, "log10_rate_per_site_per_second": {"r²SCAN+rVV10": [-20.2, -14.8, -11.2, -8.8], "rev-vdW-DF2": [-18.8, -13.7, -10.4, -8.1], "optB88-vdW": [-21.2, -15.7, -11.9, -9.3], "HSE06-D3(BJ)": [-17.7, -12.8, -9.7, -7.6], "ωB97M-V": [-18.9, -14.6, -11.7, -9.6], "spread": [3.5, 2.9, 2.2, 2.0]}}]}, "notes_on_the_results": {"doubts": ["This is one patch of 1.5 nm² of one glass, whose sites differ from each other and from other patches'. It has a hollow about 5 Å deep. In r²SCAN+rVV10 its three water molecules gain 1.35, 1.05 and 0.44 eV in turn, so the last is too weakly bound to stay even in moist air, and the second would probably desorb in a hot, dry reactor.", "The layer is crowded, in that its weakest molecule gains 0.6 eV less than a lone one in r²SCAN+rVV10. Any one molecule's loss can relieve that, so a fast loss may only thin the layer."]}, "run_times": ["r²SCAN+rVV10 relaxation, with the learned potential PET-MAD choosing the steps, 5 runs (141 to 149 atoms): 62 to 234 s each on 16 vCPUs (AMD EPYC).", "r²SCAN+rVV10 single point, with a search for lower electronic states, 8 runs (141 to 149 atoms): 124 to 249 s each on 16 vCPUs (AMD EPYC).", "r²SCAN+rVV10 relaxation of a molecule in the DFT code, with the learned potential PET-MAD choosing the steps, 2 runs (2 to 8 atoms): 13 to 26 s each on 8 vCPUs (AMD EPYC, Intel Xeon).", "r²SCAN+rVV10 single point of a molecule in the DFT code, with a search for lower electronic states, 2 runs (2 to 8 atoms): 18 to 35 s each on 8 vCPUs (AMD EPYC, Intel Xeon).", "search for the step's paths with the learned potential PET-MAD and D3(BJ) (149 atoms): 5,698 s on 32 vCPUs (Intel Xeon).", "r²SCAN+rVV10 search for saddles and their ends in the DFT code, with the learned potential PET-MAD choosing the steps (149 atoms): 1,297 s on 16 vCPUs (AMD EPYC).", "anneals by molecular dynamics, and relaxations with a learned potential, and not DFT (141 atoms): 63 s on one shared H100.", "rev-vdW-DF2 single point of a molecule in the DFT code, with a search for lower electronic states, 2 runs (2 to 8 atoms): 10 to 27 s each on 8 vCPUs (AMD EPYC, Intel Xeon).", "optB88-vdW single point of a molecule in the DFT code, with a search for lower electronic states, 2 runs (2 to 8 atoms): 10 to 66 s each on 8 vCPUs (AMD EPYC, Intel Xeon).", "HSE06-D3(BJ) single point of a molecule in the DFT code, with a search for lower electronic states, 2 runs (2 to 8 atoms): 9 to 23 s each on 8 vCPUs (AMD EPYC, Intel Xeon).", "ωB97M-V single point of a molecule in the DFT code, with a search for lower electronic states, 2 runs (2 to 8 atoms): 25 to 298 s each on 8 vCPUs (AMD EPYC, Intel Xeon).", "rev-vdW-DF2 single point, with a search for lower electronic states (147 atoms): 73 s on 16 vCPUs (AMD EPYC).", "optB88-vdW single point, with a search for lower electronic states (147 atoms): 92 s on 16 vCPUs (AMD EPYC).", "HSE06-D3(BJ) single point, with a search for lower electronic states (147 atoms): 20 s on one H200.", "ωB97M-V single point, with a search for lower electronic states (147 atoms): 44 s on one H200.", "rev-vdW-DF2 single points on 4 structures in the DFT code, with a search for lower electronic states (149 atoms): 493 s on 16 vCPUs (AMD EPYC).", "optB88-vdW single points on 4 structures in the DFT code, with a search for lower electronic states (149 atoms): 576 s on 16 vCPUs (Intel Xeon).", "HSE06-D3(BJ) single points on 4 structures in the DFT code, with a search for lower electronic states (149 atoms): 70 s on one H200.", "ωB97M-V single points on 4 structures in the DFT code, with a search for lower electronic states (149 atoms): 178 s on one H200.", "r²SCAN+rVV10 force constants by finite differences in the DFT code, 7 runs (141 to 149 atoms): 84 to 1,106 s each on 16 vCPUs (AMD EPYC, Intel Xeon).", "r²SCAN+rVV10 force constants by finite differences in the DFT code, 2 runs (2 to 8 atoms): 25 to 181 s each on 8 vCPUs (AMD EPYC)."]}